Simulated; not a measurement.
{"material": "Pt on AlGaN₂(0001)", "family": "contacts to nitride semiconductors", "design": {"semiconductor": "AlGaN2", "face": "(0001)", "contact": "Pt"}, "name": "Pt on AlGaN₂(0001)", "semiconductor": "AlGaN2", "semiconductor_face": "(0001)", "contact": "Pt", "contact_structure": "fcc", "contact_space_group": "Fm-3m", "spin": "none, so any magnetic order is left out", "terminating_element": null, "segregated_element": null, "method": "Periodic cells of alternating semiconductor and contact, each with two interfaces and its own orientation of the contact, which takes the strain. The learned potential PET-MAD chose each cell's endings and arrangement. Our DFT code then relaxed all but the semiconductor's middle in r²SCAN (PAW, 480 eV). A barrier joins r²SCAN's Fermi level to the bulk's HSE06 band edges through the electrostatic potential in that middle, with spin–orbit coupling in the valence edge. It is the named face's, and the interface energy is the mean of that face's and the opposite one's. The interface energy is against the bulk semiconductor and the strained contact, whose strain energy is the learned potential's, at the chemical potentials given, which are in the middle of any range that is left free, and against the pure element for any added atoms. That with no reservoir has each cell at the potentials that favour it least, of those that the two crystals allow with the difference between the two mixed elements held as given. A relaxation has settled once its forces are under 0.12 eV/Å and the next step promises under 0.03 eV, or once they are under 0.35 eV/Å and two steps have gained under 0.03 eV.", "check_against_measurements": {"summary": "This method failed its comparison with measurements on such contacts. Against published electron barriers of 13 contacts on GaN and AlN, it was 1.16 eV off (root mean square), though studies of n-type and p-type layers differ by more than that among themselves. Within one study, the difference between two contacts was 1.00 eV off, which is worse than the 0.42 eV of predicting none. AlGaN₂, BN, most compounds and interface energies are unchecked. That comparison came before the search was made to favour stoichiometric faces, and a rerun of most of its cases was still worse than predicting none. The calculated gaps of GaN and AlN are 3.15 and 5.61 eV, against a measured 3.43 (Liu et al., MRS Proceedings) and 6.02 (Physical Review B 82, 075208, 2010). So these values are this method's, and aren't known to be a real contact's.", "properties": {}}, "notes": ["across this face the ordered alloy is a stack of pure planes, and each face is tried with only three of its four endings, so which parent compound's layer the contact meets, and a surplus of up to a plane, needn't be a preference", "on this polar face the barrier is rough, as the potential's slope in the semiconductor's middle is followed in a straight line to the face", "every interface is clean and at 0 K; the search lets the outer 3 to 4 Å of each crystal mix, which for a reactive metal can take up most or all of the contact, as that may be only 11 Å thick", "the search is short and can miss the lowest arrangement, and the barriers have no image lowering or band bending", "the k-mesh is shifted to leave out the zone's centre, so states at a band's very edge aren't sampled; a negative barrier means that the Fermi level lies in the band, and its size is rough", "VASP supplied the band edges' small steps from the k-mesh to the true extrema, and the spin–orbit shift", "the two mixed elements' chemical potentials differ as the energies of formation of AlN and GaN do, or as nearly as the contact allows", "in choosing the cells, any more or less N than a stoichiometric face has was priced at whichever end of the semiconductor's range of chemical potentials favours it least", "AlGaN₂ is an ordered crystal, which stands for the alloy with equal parts", "the search could add or remove outer atoms, so the element that meets the contact needn't be the one that usually ends this face"], "caution": "Some of these results are doubtful; see the notes after them.", "electron_barrier_eV": 2.54, "hole_barrier_eV": 1.64, "hse06_band_gap_eV": 4.18, "interface_energy_J_per_m2": 0.25, "interface_energy_with_no_reservoir_J_per_m2": 0.82, "values_are": "means over the cells", "cells_without_a_result": 0, "barrier_standard_error_eV": 0.14, "barrier_standard_error_is": "from the 0.27 eV by which such a contact's cells usually scatter", "chemical_potentials_against_the_elements_eV": {"Al": -2.6, "Ga": -0.65, "N": -0.65, "Pt": 0.0}, "cells": [{"contact_face": "(111)", "contact_strains_percent": [-2.2, -2.2], "area_angstrom2": 25.7, "formula": "Al12Ga16N24Pt22", "electron_barrier_eV": 2.42, "hole_barrier_eV": 1.77, "interface_energy_J_per_m2": -0.25, "rough_electron_barrier_at_the_opposite_face_eV": 2.69, "k_mesh": [6, 6, 1], "largest_force_eV_per_angstrom": 0.06, "relaxation_settled": true, "thickest_mixed_layer_angstrom": 0.3, "contact_atoms": 22, "contact_atoms_over_3.6_angstrom_from_the_semiconductors": 10, "structure_from_the_learned_potential": {"lattice_angstrom": [[0.0, 5.448, 0.0], [-4.718, -2.724, 0.0], [0.018, -1.826, 36.724]], "species": ["Pt", "Pt", "Pt", "Pt", "Ga", "Pt", "Pt", "Pt", "Ga", "Ga", "N", "N", "N", "Al", "Al", "Al", "N", "N", "N", "Ga", "Ga", "Ga", "N", "N", "N", "Al", "Al", "Al", "N", "N", "N", "Ga", "Ga", "Ga", "N", "N", "N", "Al", "Al", "Al", "N", "N", "N", "Ga", "Ga", "Ga", "N", "N", "N", "Al", "Al", "Al", "N", "N", "N", "Ga", "Ga", "Ga", "Pt", "Pt", "Pt", "Ga", "Pt", "Pt", "Pt", "Pt", "Pt", "Pt", "Pt", "Pt", "Pt", "Pt", "Pt", "Pt"], "cartesian_positions_angstrom": [[-2.362, 3.188, -14.127], [-2.353, 0.447, -14.127], [-0.013, 4.535, -14.126], [-0.003, 1.816, -14.12], [-3.149, 1.816, -12.02], [-0.961, 3.076, -11.655], [-3.15, -0.711, -11.658], [-0.619, 0.355, -11.654], [-1.577, -0.909, -9.768], [-4.719, -0.909, -9.767], [-1.572, -0.91, -7.897], [0.0, 1.814, -7.897], [-3.146, 1.814, -7.845], [-1.628, 2.69, -7.315], [-4.662, 2.691, -7.315], [-3.145, 0.062, -7.314], [-3.146, -0.014, -5.423], [-0.013, 0.008, -5.423], [-1.562, 2.731, -5.423], [-4.719, -0.908, -4.753], [-1.573, 4.54, -4.753], [-3.146, 1.816, -4.778], [-4.718, -0.908, -2.798], [-1.573, 4.54, -2.798], [-3.145, 1.816, -2.798], [-3.145, 0.0, -2.226], [0.0, 0.0, -2.226], [-1.573, 2.724, -2.226], [-3.145, 0.0, -0.334], [0.0, 0.0, -0.334], [-1.573, 2.724, -0.334], [-4.718, -0.908, 0.334], [-1.573, 4.54, 0.334], [-3.145, 1.816, 0.334], [-4.718, -0.908, 2.3], [-1.573, 4.54, 2.3], [-3.145, 1.816, 2.3], [-3.145, 0.0, 2.872], [0.0, 0.0, 2.872], [-1.573, 2.724, 2.872], [-3.147, 0.001, 4.77], [-0.001, 0.001, 4.77], [-1.574, 2.725, 4.761], [-4.724, -0.904, 5.432], [-1.574, 4.536, 5.431], [-3.142, 1.82, 5.432], [-1.573, 4.531, 7.394], [-0.008, 1.823, 7.394], [-3.137, 1.822, 7.394], [-0.001, 0.002, 7.949], [-3.145, 0.001, 7.95], [-1.573, 2.725, 8.004], [-0.001, 0.002, 9.829], [-3.146, 0.002, 9.832], [-1.574, 2.726, 9.941], [-4.685, -0.926, 10.555], [-3.181, 1.799, 10.556], [-1.573, -0.866, 10.556], [-4.137, -1.257, 12.968], [-3.742, 1.478, 12.968], [-1.572, -0.23, 12.97], [-1.577, 2.722, 13.284], [-0.008, 5.443, 15.446], [-4.717, 0.007, 15.449], [-2.36, 1.342, 15.448], [-2.382, -1.367, 15.45], [-0.786, 4.08, 17.826], [-3.151, 2.722, 17.827], [-0.793, 1.352, 17.826], [-3.15, -0.006, 17.88], [-1.566, 2.716, 20.162], [-3.923, 1.358, 20.215], [-1.564, -0.011, 20.215], [-3.929, -1.369, 20.215]]}, "structure_relaxed_in_r2scan": {"lattice_angstrom": [[0.0, 5.448, 0.0], [-4.718, -2.724, 0.0], [-0.092, -1.997, 36.652]], "species": ["Pt", "Pt", "Pt", "Pt", "Ga", "Pt", "Pt", "Pt", "Ga", "Ga", "N", "N", "N", "Al", "Al", "Al", "N", "N", "N", "Ga", "Ga", "Ga", "N", "N", "N", "Al", "Al", "Al", "N", "N", "N", "Ga", "Ga", "Ga", "N", "N", "N", "Al", "Al", "Al", "N", "N", "N", "Ga", "Ga", "Ga", "N", "N", "N", "Al", "Al", "Al", "N", "N", "N", "Ga", "Ga", "Ga", "Pt", "Pt", "Pt", "Ga", "Pt", "Pt", "Pt", "Pt", "Pt", "Pt", "Pt", "Pt", "Pt", "Pt", "Pt", "Pt"], "cartesian_positions_angstrom": [[-2.376, 3.182, -14.114], [-2.363, 0.45, -14.116], [-0.017, 4.528, -14.117], [-0.012, 1.812, -14.115], [-3.154, 1.804, -11.97], [-0.955, 3.07, -11.665], [-3.158, -0.736, -11.663], [-0.634, 0.347, -11.658], [-1.581, -0.921, -9.771], [-4.724, -0.916, -9.77], [-1.574, -0.912, -7.9], [-0.002, 1.813, -7.9], [-3.147, 1.813, -7.844], [-1.629, 2.689, -7.315], [-4.664, 2.689, -7.317], [-3.147, 0.061, -7.317], [-3.146, -0.016, -5.423], [-0.012, 0.004, -5.423], [-1.562, 2.729, -5.422], [-4.719, -0.91, -4.755], [-1.573, 4.538, -4.755], [-3.146, 1.814, -4.776], [-4.718, -0.908, -2.798], [-1.573, 4.54, -2.798], [-3.145, 1.816, -2.798], [-3.145, 0.0, -2.226], [0.0, 0.0, -2.226], [-1.573, 2.724, -2.226], [-3.145, 0.0, -0.334], [0.0, 0.0, -0.334], [-1.573, 2.724, -0.334], [-4.718, -0.908, 0.334], [-1.573, 4.54, 0.334], [-3.145, 1.816, 0.334], [-4.718, -0.908, 2.3], [-1.573, 4.54, 2.3], [-3.145, 1.816, 2.3], [-3.145, 0.0, 2.872], [0.0, 0.0, 2.872], [-1.573, 2.724, 2.872], [-3.144, 0.002, 4.772], [0.001, 0.002, 4.772], [-1.571, 2.726, 4.762], [-4.722, -0.903, 5.431], [-1.572, 4.536, 5.431], [-3.139, 1.821, 5.431], [-1.571, 4.535, 7.396], [-0.006, 1.826, 7.396], [-3.133, 1.826, 7.396], [0.003, 0.005, 7.948], [-3.143, 0.005, 7.951], [-1.569, 2.73, 8.009], [0.005, 0.007, 9.827], [-3.141, 0.008, 9.834], [-1.567, 2.732, 9.95], [-4.678, -0.924, 10.562], [-3.176, 1.805, 10.56], [-1.566, -0.857, 10.559], [-4.12, -1.222, 12.99], [-3.718, 1.516, 12.988], [-1.554, -0.207, 12.985], [-1.557, 2.751, 13.289], [0.021, 5.49, 15.418], [-4.692, 0.059, 15.44], [-2.325, 1.393, 15.448], [-2.355, -1.322, 15.444], [-0.774, 4.101, 17.804], [-3.139, 2.746, 17.803], [-0.783, 1.379, 17.802], [-3.137, 0.016, 17.833], [-1.622, 2.639, 20.147], [-3.978, 1.276, 20.177], [-1.62, -0.09, 20.174], [-3.983, -1.448, 20.167]]}}, {"contact_face": "(100)", "contact_strains_percent": [-1.2, -2.2], "area_angstrom2": 60.0, "formula": "Al28Ga33N56Pt58", "electron_barrier_eV": 2.81, "hole_barrier_eV": 1.38, "interface_energy_J_per_m2": 0.4, "rough_electron_barrier_at_the_opposite_face_eV": 1.76, "k_mesh": [6, 2, 1], "largest_force_eV_per_angstrom": 0.085, "relaxation_settled": true, "thickest_mixed_layer_angstrom": 0.1, "contact_atoms": 58, "contact_atoms_over_3.6_angstrom_from_the_semiconductors": 40, "structure_from_the_learned_potential": {"lattice_angstrom": [[0.0, 5.448, 0.0], [-11.009, -2.724, 0.0], [5.095, 3.873, 36.946]], "species": ["Pt", "Pt", "Pt", "Pt", "Pt", "Pt", "Pt", "Pt", "Pt", "Pt", "Pt", "Pt", "Pt", "Pt", "Pt", "Pt", "Ga", "Ga", "Ga", "Ga", "Pt", "Pt", "Ga", "N", "N", "N", "N", "N", "N", "N", "Al", "Al", "Al", "Al", "Al", "Al", "Al", "N", "N", "N", "N", "N", "N", "N", "Ga", "Ga", "Ga", "Ga", "Ga", "Ga", "Ga", "N", "N", "N", "N", "N", "N", "N", "Al", "Al", "Al", "Al", "Al", "Al", "Al", "N", "N", "N", "N", "N", "N", "N", "Ga", "Ga", "Ga", "Ga", "Ga", "Ga", "Ga", "N", "N", "N", "N", "N", "N", "N", "Al", "Al", "Al", "Al", "Al", "Al", "Al", "N", "N", "N", "N", "N", "N", "N", "Ga", "Ga", "Ga", "Ga", "Ga", "Ga", "Ga", "N", "N", "N", "N", "N", "N", "N", "Al", "Al", "Al", "Al", "Al", "Al", "Al", "N", "N", "N", "N", "N", "N", "N", "Ga", "Ga", "Ga", "Ga", "Ga", "Ga", "Ga", "Pt", "Pt", "Pt", "Pt", "Pt", "Pt", "Pt", "Pt", "Pt", "Pt", "Pt", "Pt", "Pt", "Pt", "Pt", "Pt", "Pt", "Pt", "Pt", "Pt", "Pt", "Pt", "Pt", "Pt", "Pt", "Pt", "Pt", "Pt", "Pt", "Pt", "Pt", "Pt", "Pt", "Pt", "Pt", "Pt", "Pt", "Pt", "Pt", "Pt"], "cartesian_positions_angstrom": [[-2.23, 1.81, -13.95], [-10.355, 1.811, -13.948], [-10.384, -0.914, -13.938], [-2.202, 4.534, -13.937], [-7.649, -0.925, -13.734], [-4.935, -0.923, -13.736], [-4.936, 1.802, -13.696], [-7.646, 1.8, -13.693], [-0.784, 0.452, -12.071], [-0.794, 3.176, -12.07], [-9.087, 0.436, -11.685], [-3.5, 0.439, -11.684], [-3.491, 3.15, -11.652], [-9.094, 3.147, -11.653], [-6.292, 3.196, -11.559], [-6.293, 0.4, -11.549], [-7.911, -0.924, -9.954], [-4.673, -0.922, -9.953], [-2.53, 1.766, -9.803], [-10.053, 1.764, -9.803], [-0.036, 1.844, -9.876], [-1.54, 4.573, -9.876], [-6.284, 1.805, -9.696], [-4.728, -0.912, -7.99], [-7.852, -0.914, -7.99], [-3.126, 1.816, -7.916], [-9.455, 1.815, -7.917], [-6.289, 1.812, -7.854], [-10.991, -0.911, -7.755], [-1.588, 4.537, -7.756], [-9.435, 0.002, -7.333], [-3.144, 0.003, -7.334], [-1.552, 2.73, -7.281], [-0.019, 0.006, -7.28], [-7.909, 2.732, -7.33], [-4.671, 2.733, -7.329], [-6.29, -0.037, -7.329], [-9.412, 0.005, -5.436], [-6.292, -0.008, -5.456], [-7.866, 2.73, -5.453], [-3.171, 0.005, -5.437], [-4.717, 2.73, -5.452], [0.006, -0.004, -5.393], [-1.58, 2.72, -5.394], [-11.001, -0.904, -4.757], [-7.864, -0.908, -4.751], [-9.437, 1.814, -4.75], [-4.719, -0.908, -4.751], [-6.292, 1.817, -4.77], [-1.583, 4.544, -4.757], [-3.146, 1.814, -4.75], [-11.009, -0.908, -2.798], [-7.864, -0.908, -2.798], [-9.436, 1.816, -2.798], [-4.718, -0.908, -2.798], [-6.291, 1.816, -2.798], [-1.573, 4.54, -2.798], [-3.145, 1.816, -2.798], [-9.436, 0.0, -2.226], [-6.291, 0.0, -2.226], [-7.864, 2.724, -2.226], [-3.145, 0.0, -2.226], [-4.718, 2.724, -2.226], [0.0, 0.0, -2.226], [-1.573, 2.724, -2.226], [-9.436, 0.0, -0.334], [-6.291, 0.0, -0.334], [-7.864, 2.724, -0.334], [-3.145, 0.0, -0.334], [-4.718, 2.724, -0.334], [0.0, 0.0, -0.334], [-1.573, 2.724, -0.334], [-11.009, -0.908, 0.334], [-7.864, -0.908, 0.334], [-9.436, 1.816, 0.334], [-4.718, -0.908, 0.334], [-6.291, 1.816, 0.334], [-1.573, 4.54, 0.334], [-3.145, 1.816, 0.334], [-11.009, -0.908, 2.3], [-7.864, -0.908, 2.3], [-9.436, 1.816, 2.3], [-4.718, -0.908, 2.3], [-6.291, 1.816, 2.3], [-1.573, 4.54, 2.3], [-3.145, 1.816, 2.3], [-9.436, 0.0, 2.872], [-6.291, 0.0, 2.872], [-7.864, 2.724, 2.872], [-3.145, 0.0, 2.872], [-4.718, 2.724, 2.872], [0.0, 0.0, 2.872], [-1.573, 2.724, 2.872], [-9.438, 0.002, 4.764], [-6.292, 0.002, 4.764], [-7.865, 2.726, 4.765], [-3.147, 0.002, 4.766], [-4.719, 2.726, 4.766], [-0.002, 0.002, 4.765], [-1.574, 2.726, 4.764], [-11.01, -0.905, 5.431], [-7.865, -0.905, 5.431], [-9.438, 1.817, 5.432], [-4.72, -0.906, 5.432], [-6.292, 1.817, 5.433], [-1.574, 4.541, 5.434], [-3.146, 1.818, 5.433], [0.0, 1.82, 7.391], [-7.865, -0.904, 7.39], [-3.144, 1.818, 7.395], [-4.719, -0.906, 7.394], [-9.437, 1.817, 7.393], [-1.574, 4.54, 7.396], [-6.291, 1.817, 7.395], [-11.009, -2.718, 7.965], [-4.717, 2.726, 7.968], [-7.865, 2.73, 7.964], [-3.147, 0.002, 7.969], [-1.57, 2.723, 7.972], [-6.294, -0.001, 7.97], [-9.437, -0.001, 7.97], [-11.009, -2.711, 9.857], [-7.87, 2.736, 9.856], [-3.144, 0.003, 9.867], [-4.722, 2.727, 9.865], [-6.292, -0.001, 9.87], [-1.574, 2.722, 9.875], [-9.438, 0.001, 9.871], [-9.438, 1.83, 10.528], [-1.57, 4.549, 10.535], [-6.296, 1.825, 10.531], [-4.725, -0.909, 10.565], [-3.142, 1.815, 10.57], [-7.874, -0.911, 10.603], [-11.002, -0.91, 10.609], [-9.468, -1.122, 12.859], [-1.202, 1.618, 12.903], [-6.718, -1.101, 12.895], [-3.945, 1.635, 12.942], [-3.963, 4.358, 12.946], [-6.703, 1.624, 12.96], [-1.213, 4.343, 12.975], [-9.469, 1.604, 12.982], [-10.846, -2.466, 14.972], [-8.098, 2.983, 14.95], [-2.578, 0.26, 14.983], [-5.337, 2.986, 14.963], [-10.847, 0.238, 14.979], [-8.096, 0.24, 14.956], [-5.333, 0.256, 14.964], [-2.581, 2.977, 14.987], [-1.215, 4.327, 17.026], [-3.96, 4.332, 17.007], [-6.724, -1.117, 16.976], [-9.48, -1.121, 17.006], [-1.202, 1.604, 17.036], [-3.938, 1.608, 17.01], [-6.706, 1.608, 16.968], [-9.478, 1.604, 16.99], [-2.562, 0.236, 19.075], [-5.316, 0.241, 19.0], [-8.1, 0.241, 18.995], [-10.85, 0.236, 19.079], [-2.568, 2.961, 19.084], [-5.321, 2.964, 19.0], [-8.106, 2.962, 18.997], [-10.856, -2.49, 19.071], [-3.919, 1.596, 21.079], [-6.704, 1.6, 20.976], [-9.488, 1.598, 21.073], [-1.2, 4.322, 21.17], [-3.922, 4.322, 21.077], [-6.708, -1.124, 20.978], [-9.489, -1.128, 21.077], [-1.199, 1.586, 21.178]]}, "structure_relaxed_in_r2scan": {"lattice_angstrom": [[0.0, 5.448, 0.0], [-11.009, -2.724, 0.0], [5.085, 3.876, 36.909]], "species": ["Pt", "Pt", "Pt", "Pt", "Pt", "Pt", "Pt", "Pt", "Pt", "Pt", "Pt", "Pt", "Pt", "Pt", "Pt", "Pt", "Ga", "Ga", "Ga", "Ga", "Pt", "Pt", "Ga", "N", "N", "N", "N", "N", "N", "N", "Al", "Al", "Al", "Al", "Al", "Al", "Al", "N", "N", "N", "N", "N", "N", "N", "Ga", "Ga", "Ga", "Ga", "Ga", "Ga", "Ga", "N", "N", "N", "N", "N", "N", "N", "Al", "Al", "Al", "Al", "Al", "Al", "Al", "N", "N", "N", "N", "N", "N", "N", "Ga", "Ga", "Ga", "Ga", "Ga", "Ga", "Ga", "N", "N", "N", "N", "N", "N", "N", "Al", "Al", "Al", "Al", "Al", "Al", "Al", "N", "N", "N", "N", "N", "N", "N", "Ga", "Ga", "Ga", "Ga", "Ga", "Ga", "Ga", "N", "N", "N", "N", "N", "N", "N", "Al", "Al", "Al", "Al", "Al", "Al", "Al", "N", "N", "N", "N", "N", "N", "N", "Ga", "Ga", "Ga", "Ga", "Ga", "Ga", "Ga", "Pt", "Pt", "Pt", "Pt", "Pt", "Pt", "Pt", "Pt", "Pt", "Pt", "Pt", "Pt", "Pt", "Pt", "Pt", "Pt", "Pt", "Pt", "Pt", "Pt", "Pt", "Pt", "Pt", "Pt", "Pt", "Pt", "Pt", "Pt", "Pt", "Pt", "Pt", "Pt", "Pt", "Pt", "Pt", "Pt", "Pt", "Pt", "Pt", "Pt"], "cartesian_positions_angstrom": [[-2.238, 1.815, -13.948], [-10.348, 1.819, -13.948], [-10.366, -0.906, -13.949], [-2.218, 4.538, -13.95], [-7.646, -0.922, -13.72], [-4.936, -0.928, -13.72], [-4.945, 1.798, -13.689], [-7.639, 1.803, -13.69], [-0.787, 0.46, -12.072], [-0.79, 3.185, -12.074], [-9.076, 0.447, -11.68], [-3.504, 0.439, -11.678], [-3.498, 3.146, -11.653], [-9.092, 3.154, -11.652], [-6.294, 3.199, -11.547], [-6.292, 0.394, -11.534], [-7.931, -0.921, -9.96], [-4.653, -0.924, -9.96], [-2.524, 1.768, -9.805], [-10.057, 1.771, -9.805], [-0.036, 1.837, -9.871], [-1.537, 4.549, -9.87], [-6.288, 1.807, -9.688], [-4.725, -0.912, -7.987], [-7.857, -0.91, -7.987], [-3.123, 1.814, -7.908], [-9.459, 1.815, -7.908], [-6.291, 1.814, -7.84], [-10.993, -0.912, -7.744], [-1.59, 4.536, -7.743], [-9.44, 0.003, -7.333], [-3.143, 0.002, -7.333], [-1.551, 2.729, -7.279], [-0.022, 0.005, -7.28], [-7.915, 2.736, -7.333], [-4.666, 2.735, -7.332], [-6.291, -0.039, -7.333], [-9.412, 0.005, -5.428], [-6.291, -0.009, -5.45], [-7.866, 2.731, -5.446], [-3.17, 0.004, -5.428], [-4.716, 2.73, -5.446], [0.005, -0.006, -5.386], [-1.579, 2.718, -5.386], [-10.999, -0.906, -4.759], [-7.863, -0.908, -4.753], [-9.435, 1.813, -4.752], [-4.719, -0.908, -4.753], [-6.291, 1.817, -4.775], [-1.583, 4.542, -4.759], [-3.147, 1.813, -4.752], [-11.009, -0.908, -2.798], [-7.864, -0.908, -2.798], [-9.436, 1.816, -2.798], [-4.718, -0.908, -2.798], [-6.291, 1.816, -2.798], [-1.573, 4.54, -2.798], [-3.145, 1.816, -2.798], [-9.436, 0.0, -2.226], [-6.291, 0.0, -2.226], [-7.864, 2.724, -2.226], [-3.145, 0.0, -2.226], [-4.718, 2.724, -2.226], [0.0, 0.0, -2.226], [-1.573, 2.724, -2.226], [-9.436, 0.0, -0.334], [-6.291, 0.0, -0.334], [-7.864, 2.724, -0.334], [-3.145, 0.0, -0.334], [-4.718, 2.724, -0.334], [0.0, 0.0, -0.334], [-1.573, 2.724, -0.334], [-11.009, -0.908, 0.334], [-7.864, -0.908, 0.334], [-9.436, 1.816, 0.334], [-4.718, -0.908, 0.334], [-6.291, 1.816, 0.334], [-1.573, 4.54, 0.334], [-3.145, 1.816, 0.334], [-11.009, -0.908, 2.3], [-7.864, -0.908, 2.3], [-9.436, 1.816, 2.3], [-4.718, -0.908, 2.3], [-6.291, 1.816, 2.3], [-1.573, 4.54, 2.3], [-3.145, 1.816, 2.3], [-9.436, 0.0, 2.872], [-6.291, 0.0, 2.872], [-7.864, 2.724, 2.872], [-3.145, 0.0, 2.872], [-4.718, 2.724, 2.872], [0.0, 0.0, 2.872], [-1.573, 2.724, 2.872], [-9.437, -0.0, 4.76], [-6.291, -0.0, 4.76], [-7.864, 2.723, 4.761], [-3.146, -0.0, 4.762], [-4.718, 2.724, 4.761], [-0.001, -0.0, 4.762], [-1.574, 2.724, 4.761], [-11.01, -0.908, 5.432], [-7.865, -0.907, 5.431], [-9.438, 1.815, 5.433], [-4.719, -0.908, 5.433], [-6.291, 1.815, 5.433], [-1.574, 4.539, 5.435], [-3.146, 1.816, 5.434], [-0.001, 1.816, 7.386], [-7.866, -0.907, 7.383], [-3.145, 1.815, 7.39], [-4.719, -0.91, 7.388], [-9.438, 1.812, 7.389], [-1.574, 4.536, 7.392], [-6.292, 1.814, 7.388], [-11.01, -2.721, 7.971], [-4.719, 2.722, 7.972], [-7.865, 2.727, 7.967], [-3.148, -0.002, 7.974], [-1.571, 2.718, 7.98], [-6.294, -0.005, 7.974], [-9.438, -0.006, 7.976], [-11.009, -2.717, 9.856], [-7.87, 2.732, 9.85], [-3.144, -0.001, 9.863], [-4.725, 2.723, 9.86], [-6.291, -0.006, 9.864], [-1.575, 2.716, 9.874], [-9.437, -0.007, 9.869], [-9.437, 1.82, 10.529], [-1.572, 4.54, 10.543], [-6.298, 1.816, 10.54], [-4.726, -0.915, 10.576], [-3.148, 1.809, 10.58], [-7.868, -0.922, 10.613], [-11.003, -0.922, 10.62], [-9.461, -1.101, 12.876], [-1.202, 1.617, 12.924], [-6.709, -1.105, 12.91], [-3.953, 1.618, 12.956], [-3.958, 4.341, 12.96], [-6.708, 1.62, 12.972], [-1.209, 4.347, 12.986], [-9.466, 1.625, 12.989], [-10.836, -2.455, 14.98], [-8.09, 2.993, 14.963], [-2.573, 0.261, 14.989], [-5.34, 2.986, 14.975], [-10.84, 0.247, 14.984], [-8.087, 0.246, 14.966], [-5.331, 0.256, 14.973], [-2.583, 2.976, 14.993], [-1.208, 4.333, 17.02], [-3.956, 4.341, 17.005], [-6.716, -1.108, 16.986], [-9.47, -1.115, 17.012], [-1.198, 1.612, 17.033], [-3.94, 1.618, 17.006], [-6.706, 1.617, 16.971], [-9.472, 1.61, 16.984], [-2.563, 0.24, 19.046], [-5.319, 0.255, 18.986], [-8.097, 0.248, 18.984], [-10.853, 0.244, 19.056], [-2.564, 2.966, 19.059], [-5.322, 2.976, 18.991], [-8.101, 2.964, 18.986], [-10.854, -2.486, 19.044], [-3.91, 1.603, 21.036], [-6.709, 1.609, 20.96], [-9.508, 1.602, 21.035], [-1.205, 4.323, 21.135], [-3.913, 4.328, 21.036], [-6.712, -1.115, 20.961], [-9.506, -1.123, 21.031], [-1.204, 1.588, 21.138]]}}, {"contact_face": "(111)", "contact_strains_percent": [-0.4, -0.4], "area_angstrom2": 60.0, "formula": "Al28Ga34N56Pt54", "electron_barrier_eV": 2.49, "hole_barrier_eV": 1.7, "interface_energy_J_per_m2": 0.43, "rough_electron_barrier_at_the_opposite_face_eV": 2.04, "k_mesh": [4, 4, 1], "largest_force_eV_per_angstrom": 0.052, "relaxation_settled": true, "thickest_mixed_layer_angstrom": 0.3, "contact_atoms": 54, "contact_atoms_over_3.6_angstrom_from_the_semiconductors": 34, "structure_from_the_learned_potential": {"lattice_angstrom": [[-1.573, 8.172, 0.0], [-6.291, -5.448, 0.0], [-0.502, -0.407, 36.433]], "species": ["Pt", "Pt", "Pt", "Pt", "Pt", "Pt", "Pt", "Pt", "Pt", "Pt", "Pt", "Pt", "Pt", "Pt", "Pt", "Pt", "Pt", "Pt", "Ga", "Ga", "Ga", "Ga", "Ga", "Pt", "N", "N", "N", "N", "N", "N", "N", "Al", "Al", "Al", "Al", "Al", "Al", "Al", "N", "N", "N", "N", "N", "N", "N", "Ga", "Ga", "Ga", "Ga", "Ga", "Ga", "Ga", "N", "N", "N", "N", "N", "N", "N", "Al", "Al", "Al", "Al", "Al", "Al", "Al", "N", "N", "N", "N", "N", "N", "N", "Ga", "Ga", "Ga", "Ga", "Ga", "Ga", "Ga", "N", "N", "N", "N", "N", "N", "N", "Al", "Al", "Al", "Al", "Al", "Al", "Al", "N", "N", "N", "N", "N", "N", "N", "Ga", "Ga", "Ga", "Ga", "Ga", "Ga", "Ga", "N", "N", "N", "N", "N", "N", "N", "Al", "Al", "Al", "Al", "Al", "Al", "Al", "N", "N", "N", "N", "N", "N", "N", "Ga", "Ga", "Ga", "Ga", "Ga", "Ga", "Ga", "Pt", "Pt", "Pt", "Pt", "Pt", "Pt", "Pt", "Pt", "Ga", "Pt", "Pt", "Pt", "Pt", "Pt", "Pt", "Pt", "Pt", "Pt", "Pt", "Pt", "Pt", "Pt", "Pt", "Pt", "Pt", "Pt", "Pt", "Pt", "Pt", "Pt", "Pt", "Pt", "Pt", "Pt", "Pt", "Pt"], "cartesian_positions_angstrom": [[-6.839, -2.041, -14.272], [-4.686, -0.19, -14.256], [-7.342, 0.734, -14.215], [-4.175, -2.952, -14.217], [-3.155, 4.34, -14.196], [-2.071, -1.083, -14.166], [-5.25, 2.536, -14.134], [-2.611, 1.618, -14.126], [-6.284, -4.732, -14.059], [-5.294, -1.757, -12.098], [-1.56, 4.639, -11.957], [-5.734, 0.923, -11.9], [-4.156, 5.61, -11.833], [-3.147, 0.131, -11.804], [-3.743, 2.916, -11.74], [-2.03, 7.338, -11.653], [-1.128, 1.961, -11.654], [-6.364, 3.754, -11.505], [-6.563, 1.767, -9.84], [-2.927, 1.724, -9.834], [-4.655, 4.356, -9.822], [-2.03, -1.086, -9.82], [-6.042, -2.981, -9.749], [-4.658, -0.871, -9.754], [-6.324, 1.826, -7.954], [-1.603, -0.922, -7.935], [-3.112, 1.807, -7.93], [-4.7, 4.5, -7.92], [-6.271, -3.59, -7.91], [-1.579, 4.54, -7.838], [-4.714, -0.903, -7.696], [-6.343, -0.035, -7.332], [-0.031, 0.026, -7.361], [-3.089, 5.41, -7.322], [-1.556, 2.795, -7.309], [-4.716, 2.688, -7.333], [-3.148, -0.002, -7.277], [-4.691, -2.718, -7.27], [-4.712, -2.743, -5.4], [-6.293, 0.019, -5.417], [-3.131, 0.012, -5.405], [-4.718, 2.713, -5.458], [-0.007, 0.002, -5.472], [-1.574, 2.714, -5.42], [-3.164, 5.455, -5.429], [-6.297, -3.638, -4.753], [-1.573, 4.546, -4.775], [-4.723, -0.9, -4.762], [-6.298, 1.818, -4.759], [-1.57, -0.911, -4.752], [-3.14, 1.821, -4.745], [-4.712, 4.532, -4.747], [-6.291, -3.632, -2.798], [-1.573, 4.54, -2.798], [-4.718, -0.908, -2.798], [-6.291, 1.816, -2.798], [-1.573, -0.908, -2.798], [-3.145, 1.816, -2.798], [-4.718, 4.54, -2.798], [-4.718, -2.724, -2.226], [-6.291, 0.0, -2.226], [-3.145, 0.0, -2.226], [-4.718, 2.724, -2.226], [0.0, 0.0, -2.226], [-1.573, 2.724, -2.226], [-3.145, 5.448, -2.226], [-4.718, -2.724, -0.334], [-6.291, 0.0, -0.334], [-3.145, 0.0, -0.334], [-4.718, 2.724, -0.334], [0.0, 0.0, -0.334], [-1.573, 2.724, -0.334], [-3.145, 5.448, -0.334], [-6.291, -3.632, 0.334], [-1.573, 4.54, 0.334], [-4.718, -0.908, 0.334], [-6.291, 1.816, 0.334], [-1.573, -0.908, 0.334], [-3.145, 1.816, 0.334], [-4.718, 4.54, 0.334], [-6.291, -3.632, 2.3], [-1.573, 4.54, 2.3], [-4.718, -0.908, 2.3], [-6.291, 1.816, 2.3], [-1.573, -0.908, 2.3], [-3.145, 1.816, 2.3], [-4.718, 4.54, 2.3], [-4.718, -2.724, 2.872], [-6.291, 0.0, 2.872], [-3.145, 0.0, 2.872], [-4.718, 2.724, 2.872], [0.0, 0.0, 2.872], [-1.573, 2.724, 2.872], [-3.145, 5.448, 2.872], [-4.716, -2.725, 4.766], [-6.294, -0.0, 4.766], [-3.144, 0.0, 4.766], [-4.72, 2.728, 4.766], [-0.004, -0.001, 4.766], [-1.574, 2.729, 4.766], [-3.146, 5.449, 4.767], [-6.292, -3.631, 5.426], [-1.577, 4.544, 5.439], [-4.719, -0.906, 5.426], [-6.292, 1.817, 5.426], [-1.574, -0.911, 5.438], [-3.147, 1.818, 5.426], [-4.715, 4.543, 5.438], [-4.717, -0.905, 7.383], [-3.148, 1.817, 7.383], [-6.289, 1.816, 7.383], [-6.291, -3.631, 7.385], [-1.573, -0.913, 7.407], [-4.713, 4.544, 7.407], [-1.578, 4.545, 7.407], [-4.721, -2.717, 7.958], [-7.857, 2.725, 7.957], [-1.577, 2.72, 7.958], [-4.72, 2.721, 7.963], [-6.286, 0.002, 7.963], [-3.149, 0.006, 7.962], [-3.146, 5.45, 8.005], [-4.726, -2.713, 9.848], [-7.852, 2.726, 9.848], [-1.581, 2.715, 9.849], [-4.731, 2.714, 9.857], [-6.274, -0.001, 9.856], [-3.152, 0.019, 9.856], [-3.147, 5.451, 9.946], [-1.57, -0.861, 10.547], [-4.759, 4.525, 10.548], [-6.292, -3.63, 10.538], [-1.538, 4.517, 10.546], [-4.707, -0.895, 10.578], [-6.287, 1.802, 10.581], [-3.163, 1.822, 10.581], [-4.711, 0.914, 12.884], [-2.033, -0.14, 12.921], [-6.964, -0.883, 12.92], [-5.141, 3.758, 12.929], [-7.267, 1.859, 12.939], [-2.617, 2.651, 12.94], [-4.252, -1.776, 12.93], [-6.285, -3.63, 12.999], [-3.139, 5.455, 13.186], [-3.144, 1.193, 15.304], [-5.254, -0.586, 15.285], [-5.746, 2.132, 15.313], [-1.57, 5.773, 15.31], [-2.63, -1.516, 15.311], [-3.655, 3.928, 15.317], [-0.516, 0.307, 15.336], [-1.047, 3.026, 15.318], [-4.715, -3.325, 15.326], [-6.271, 0.605, 17.633], [-2.098, 4.237, 17.607], [-5.754, -2.116, 17.598], [-4.203, 2.414, 17.659], [-1.571, 1.516, 17.635], [-6.805, 3.325, 17.663], [-3.662, -0.282, 17.632], [-2.61, 6.963, 17.63], [-4.707, 5.146, 17.622], [-6.8, -0.913, 19.873], [-2.614, 2.714, 19.92], [-6.28, -3.641, 19.929], [-4.699, 0.904, 19.952], [-2.07, 0.001, 19.95], [-7.326, 1.814, 19.961], [-4.168, -1.816, 19.884], [-3.126, 5.455, 19.916], [-5.224, 3.632, 19.964]]}, "structure_relaxed_in_r2scan": {"lattice_angstrom": [[-1.573, 8.172, 0.0], [-6.291, -5.448, 0.0], [-0.488, -0.424, 36.414]], "species": ["Pt", "Pt", "Pt", "Pt", "Pt", "Pt", "Pt", "Pt", "Pt", "Pt", "Pt", "Pt", "Pt", "Pt", "Pt", "Pt", "Pt", "Pt", "Ga", "Ga", "Ga", "Ga", "Ga", "Pt", "N", "N", "N", "N", "N", "N", "N", "Al", "Al", "Al", "Al", "Al", "Al", "Al", "N", "N", "N", "N", "N", "N", "N", "Ga", "Ga", "Ga", "Ga", "Ga", "Ga", "Ga", "N", "N", "N", "N", "N", "N", "N", "Al", "Al", "Al", "Al", "Al", "Al", "Al", "N", "N", "N", "N", "N", "N", "N", "Ga", "Ga", "Ga", "Ga", "Ga", "Ga", "Ga", "N", "N", "N", "N", "N", "N", "N", "Al", "Al", "Al", "Al", "Al", "Al", "Al", "N", "N", "N", "N", "N", "N", "N", "Ga", "Ga", "Ga", "Ga", "Ga", "Ga", "Ga", "N", "N", "N", "N", "N", "N", "N", "Al", "Al", "Al", "Al", "Al", "Al", "Al", "N", "N", "N", "N", "N", "N", "N", "Ga", "Ga", "Ga", "Ga", "Ga", "Ga", "Ga", "Pt", "Pt", "Pt", "Pt", "Pt", "Pt", "Pt", "Pt", "Ga", "Pt", "Pt", "Pt", "Pt", "Pt", "Pt", "Pt", "Pt", "Pt", "Pt", "Pt", "Pt", "Pt", "Pt", "Pt", "Pt", "Pt", "Pt", "Pt", "Pt", "Pt", "Pt", "Pt", "Pt", "Pt", "Pt", "Pt"], "cartesian_positions_angstrom": [[-6.873, -2.04, -14.324], [-4.708, -0.189, -14.237], [-7.353, 0.746, -14.203], [-4.202, -2.957, -14.236], [-3.19, 4.328, -14.222], [-2.086, -1.086, -14.166], [-5.273, 2.543, -14.108], [-2.631, 1.639, -14.133], [-6.3, -4.714, -14.029], [-5.338, -1.763, -12.138], [-1.592, 4.649, -12.02], [-5.734, 0.93, -11.892], [-4.16, 5.624, -11.866], [-3.128, 0.158, -11.843], [-3.788, 2.941, -11.672], [-2.029, 7.356, -11.659], [-1.181, 2.003, -11.604], [-6.403, 3.765, -11.488], [-6.563, 1.769, -9.845], [-2.991, 1.674, -9.812], [-4.723, 4.456, -9.816], [-2.006, -1.072, -9.816], [-6.059, -2.956, -9.732], [-4.553, -0.953, -9.796], [-6.32, 1.821, -7.958], [-1.586, -0.921, -7.924], [-3.114, 1.803, -7.911], [-4.701, 4.505, -7.908], [-6.27, -3.588, -7.898], [-1.568, 4.537, -7.833], [-4.706, -0.899, -7.705], [-6.331, -0.039, -7.333], [-0.022, 0.029, -7.358], [-3.082, 5.409, -7.324], [-1.558, 2.791, -7.309], [-4.714, 2.692, -7.335], [-3.144, -0.01, -7.276], [-4.69, -2.709, -7.266], [-4.709, -2.741, -5.392], [-6.286, 0.015, -5.415], [-3.126, 0.008, -5.398], [-4.716, 2.712, -5.452], [-0.0, 0.0, -5.463], [-1.57, 2.713, -5.413], [-3.158, 5.452, -5.424], [-6.293, -3.64, -4.754], [-1.569, 4.544, -4.774], [-4.718, -0.902, -4.762], [-6.294, 1.816, -4.761], [-1.564, -0.912, -4.754], [-3.138, 1.818, -4.748], [-4.709, 4.53, -4.75], [-6.291, -3.632, -2.798], [-1.573, 4.54, -2.798], [-4.718, -0.908, -2.798], [-6.291, 1.816, -2.798], [-1.573, -0.908, -2.798], [-3.145, 1.816, -2.798], [-4.718, 4.54, -2.798], [-4.718, -2.724, -2.226], [-6.291, 0.0, -2.226], [-3.145, 0.0, -2.226], [-4.718, 2.724, -2.226], [0.0, 0.0, -2.226], [-1.573, 2.724, -2.226], [-3.145, 5.448, -2.226], [-4.718, -2.724, -0.334], [-6.291, 0.0, -0.334], [-3.145, 0.0, -0.334], [-4.718, 2.724, -0.334], [0.0, 0.0, -0.334], [-1.573, 2.724, -0.334], [-3.145, 5.448, -0.334], [-6.291, -3.632, 0.334], [-1.573, 4.54, 0.334], [-4.718, -0.908, 0.334], [-6.291, 1.816, 0.334], [-1.573, -0.908, 0.334], [-3.145, 1.816, 0.334], [-4.718, 4.54, 0.334], [-6.291, -3.632, 2.3], [-1.573, 4.54, 2.3], [-4.718, -0.908, 2.3], [-6.291, 1.816, 2.3], [-1.573, -0.908, 2.3], [-3.145, 1.816, 2.3], [-4.718, 4.54, 2.3], [-4.718, -2.724, 2.872], [-6.291, 0.0, 2.872], [-3.145, 0.0, 2.872], [-4.718, 2.724, 2.872], [0.0, 0.0, 2.872], [-1.573, 2.724, 2.872], [-3.145, 5.448, 2.872], [-4.716, -2.728, 4.765], [-6.295, -0.002, 4.764], [-3.144, -0.002, 4.764], [-4.72, 2.726, 4.763], [-0.005, -0.003, 4.765], [-1.574, 2.728, 4.765], [-3.146, 5.447, 4.765], [-6.293, -3.633, 5.423], [-1.578, 4.543, 5.438], [-4.72, -0.908, 5.422], [-6.292, 1.815, 5.423], [-1.576, -0.914, 5.437], [-3.148, 1.816, 5.423], [-4.714, 4.54, 5.437], [-4.72, -0.908, 7.378], [-3.151, 1.815, 7.379], [-6.292, 1.812, 7.379], [-6.296, -3.634, 7.381], [-1.578, -0.918, 7.404], [-4.713, 4.539, 7.404], [-1.582, 4.543, 7.406], [-4.722, -2.722, 7.951], [-7.862, 2.719, 7.954], [-1.582, 2.718, 7.958], [-4.723, 2.716, 7.964], [-6.288, -0.001, 7.962], [-3.153, 0.004, 7.96], [-3.149, 5.446, 8.014], [-4.726, -2.72, 9.835], [-7.858, 2.718, 9.84], [-1.586, 2.712, 9.847], [-4.733, 2.706, 9.855], [-6.275, -0.004, 9.852], [-3.16, 0.016, 9.847], [-3.15, 5.445, 9.956], [-1.578, -0.861, 10.551], [-4.767, 4.515, 10.557], [-6.295, -3.636, 10.514], [-1.536, 4.513, 10.555], [-4.707, -0.906, 10.57], [-6.295, 1.798, 10.582], [-3.168, 1.817, 10.594], [-4.697, 0.919, 12.906], [-2.037, -0.168, 12.922], [-6.982, -0.869, 12.939], [-5.138, 3.799, 12.95], [-7.232, 1.868, 12.944], [-2.606, 2.631, 12.955], [-4.31, -1.745, 12.935], [-6.274, -3.625, 12.986], [-3.142, 5.468, 13.238], [-3.135, 1.188, 15.285], [-5.264, -0.574, 15.297], [-5.734, 2.148, 15.31], [-1.571, 5.789, 15.337], [-2.629, -1.5, 15.338], [-3.646, 3.941, 15.332], [-0.506, 0.317, 15.299], [-1.049, 3.037, 15.296], [-4.707, -3.31, 15.321], [-6.272, 0.623, 17.639], [-2.077, 4.255, 17.608], [-5.749, -2.105, 17.593], [-4.192, 2.428, 17.638], [-1.56, 1.522, 17.591], [-6.797, 3.335, 17.645], [-3.659, -0.278, 17.63], [-2.599, 6.98, 17.653], [-4.696, 5.152, 17.628], [-6.79, -0.91, 19.877], [-2.621, 2.708, 19.869], [-6.285, -3.656, 19.89], [-4.697, 0.9, 19.946], [-2.069, 0.0, 19.954], [-7.32, 1.814, 19.971], [-4.163, -1.817, 19.89], [-3.126, 5.45, 19.919], [-5.228, 3.62, 19.945]]}}, {"contact_face": "(111)", "contact_strains_percent": [-0.4, -0.4], "area_angstrom2": 60.0, "formula": "Al28Ga34N56Pt54", "electron_barrier_eV": 2.47, "hole_barrier_eV": 1.71, "interface_energy_J_per_m2": 0.42, "rough_electron_barrier_at_the_opposite_face_eV": 2.05, "k_mesh": [4, 4, 1], "largest_force_eV_per_angstrom": 0.047, "relaxation_settled": true, "thickest_mixed_layer_angstrom": 0.3, "contact_atoms": 54, "contact_atoms_over_3.6_angstrom_from_the_semiconductors": 33, "structure_from_the_learned_potential": {"lattice_angstrom": [[-1.573, 8.172, 0.0], [-6.291, -5.448, 0.0], [-2.185, -6.093, 36.434]], "species": ["Pt", "Pt", "Pt", "Pt", "Pt", "Pt", "Pt", "Pt", "Pt", "Pt", "Pt", "Pt", "Pt", "Pt", "Pt", "Pt", "Pt", "Pt", "Ga", "Ga", "Ga", "Ga", "Ga", "Pt", "N", "N", "N", "N", "N", "N", "N", "Al", "Al", "Al", "Al", "Al", "Al", "Al", "N", "N", "N", "N", "N", "N", "N", "Ga", "Ga", "Ga", "Ga", "Ga", "Ga", "Ga", "N", "N", "N", "N", "N", "N", "N", "Al", "Al", "Al", "Al", "Al", "Al", "Al", "N", "N", "N", "N", "N", "N", "N", "Ga", "Ga", "Ga", "Ga", "Ga", "Ga", "Ga", "N", "N", "N", "N", "N", "N", "N", "Al", "Al", "Al", "Al", "Al", "Al", "Al", "N", "N", "N", "N", "N", "N", "N", "Ga", "Ga", "Ga", "Ga", "Ga", "Ga", "Ga", "N", "N", "N", "N", "N", "N", "N", "Al", "Al", "Al", "Al", "Al", "Al", "Al", "N", "N", "N", "N", "N", "N", "N", "Ga", "Ga", "Ga", "Ga", "Ga", "Ga", "Ga", "Pt", "Pt", "Pt", "Pt", "Pt", "Pt", "Pt", "Pt", "Ga", "Pt", "Pt", "Pt", "Pt", "Pt", "Pt", "Pt", "Pt", "Pt", "Pt", "Pt", "Pt", "Pt", "Pt", "Pt", "Pt", "Pt", "Pt", "Pt", "Pt", "Pt", "Pt", "Pt", "Pt", "Pt", "Pt", "Pt"], "cartesian_positions_angstrom": [[-3.59, 5.807, -14.278], [-7.199, -0.577, -14.251], [-7.728, 2.182, -14.215], [-3.044, 3.044, -14.225], [-2.509, 0.359, -14.205], [-6.667, -3.29, -14.168], [-5.121, 1.273, -14.13], [-4.599, -1.474, -14.126], [-5.642, 3.982, -14.067], [-2.571, 4.608, -12.107], [-1.448, -0.875, -11.963], [-6.761, 0.88, -11.885], [-1.912, 1.858, -11.834], [-6.15, -1.757, -11.797], [-4.032, 0.152, -11.76], [-5.641, -4.566, -11.663], [-3.549, -2.593, -11.659], [-4.622, 2.832, -11.51], [-4.643, -1.14, -9.853], [-6.438, 2.046, -9.836], [-6.642, -3.34, -9.825], [-3.248, 1.646, -9.821], [-4.036, 4.584, -9.747], [-1.514, 4.466, -9.756], [-6.295, 1.854, -7.948], [-4.704, -0.94, -7.954], [-6.316, -3.621, -7.935], [-3.172, 1.776, -7.916], [-4.675, 4.54, -7.906], [-1.577, -0.906, -7.82], [-1.578, 4.54, -7.701], [-6.288, 0.004, -7.35], [-0.067, -0.013, -7.334], [-4.708, -2.756, -7.34], [-3.099, -0.055, -7.314], [-1.596, 2.727, -7.285], [-3.121, 5.521, -7.264], [-4.719, 2.736, -7.317], [-4.721, -2.728, -5.458], [-6.273, 0.012, -5.45], [-3.166, 0.004, -5.424], [-4.72, 2.727, -5.444], [0.016, 0.01, -5.436], [-1.582, 2.702, -5.409], [-3.152, 5.448, -5.377], [-6.288, -3.637, -4.751], [-1.567, 4.541, -4.765], [-4.721, -0.909, -4.756], [-6.292, 1.819, -4.756], [-1.572, -0.897, -4.769], [-3.157, 1.808, -4.746], [-4.719, 4.542, -4.75], [-6.291, -3.632, -2.798], [-1.573, 4.54, -2.798], [-4.718, -0.908, -2.798], [-6.291, 1.816, -2.798], [-1.573, -0.908, -2.798], [-3.145, 1.816, -2.798], [-4.718, 4.54, -2.798], [-4.718, -2.724, -2.226], [-6.291, 0.0, -2.226], [-3.145, 0.0, -2.226], [-4.718, 2.724, -2.226], [0.0, 0.0, -2.226], [-1.573, 2.724, -2.226], [-3.145, 5.448, -2.226], [-4.718, -2.724, -0.334], [-6.291, 0.0, -0.334], [-3.145, 0.0, -0.334], [-4.718, 2.724, -0.334], [0.0, 0.0, -0.334], [-1.573, 2.724, -0.334], [-3.145, 5.448, -0.334], [-6.291, -3.632, 0.334], [-1.573, 4.54, 0.334], [-4.718, -0.908, 0.334], [-6.291, 1.816, 0.334], [-1.573, -0.908, 0.334], [-3.145, 1.816, 0.334], [-4.718, 4.54, 0.334], [-6.291, -3.632, 2.3], [-1.573, 4.54, 2.3], [-4.718, -0.908, 2.3], [-6.291, 1.816, 2.3], [-1.573, -0.908, 2.3], [-3.145, 1.816, 2.3], [-4.718, 4.54, 2.3], [-4.718, -2.724, 2.872], [-6.291, 0.0, 2.872], [-3.145, 0.0, 2.872], [-4.718, 2.724, 2.872], [0.0, 0.0, 2.872], [-1.573, 2.724, 2.872], [-3.145, 5.448, 2.872], [-4.717, -2.724, 4.766], [-6.292, 0.004, 4.766], [-3.147, 0.005, 4.766], [-4.719, 2.725, 4.767], [0.002, -0.001, 4.766], [-1.576, 2.723, 4.766], [-3.15, 5.447, 4.766], [-6.292, -3.63, 5.426], [-1.574, 4.541, 5.426], [-4.719, -0.907, 5.426], [-6.288, 1.819, 5.438], [-1.574, -0.907, 5.425], [-3.149, 1.82, 5.439], [-4.72, 4.537, 5.438], [-6.29, -3.629, 7.384], [-4.72, -0.907, 7.383], [-1.572, 4.539, 7.383], [-1.572, -0.907, 7.384], [-6.286, 1.82, 7.408], [-4.718, 4.535, 7.407], [-3.151, 1.82, 7.408], [-0.004, 0.007, 7.959], [-3.138, 5.45, 7.958], [-3.148, -0.005, 7.958], [-4.722, -2.719, 7.962], [-6.293, -0.004, 7.961], [-1.568, 2.726, 7.963], [-4.718, 2.725, 8.004], [-0.009, 0.012, 9.851], [-3.133, 5.452, 9.849], [-3.151, -0.011, 9.85], [-4.725, -2.707, 9.856], [-6.304, -0.011, 9.854], [-1.558, 2.723, 9.856], [-4.719, 2.726, 9.945], [-4.713, 4.586, 10.543], [-6.332, 1.8, 10.543], [-3.112, 1.791, 10.544], [-1.574, -0.906, 10.549], [-6.281, -3.619, 10.581], [-4.735, -0.903, 10.579], [-1.569, 4.527, 10.582], [-6.292, -1.815, 12.88], [-3.62, -2.863, 12.913], [-6.721, 1.025, 12.917], [-2.238, 1.843, 12.918], [-5.822, -4.497, 12.941], [-2.556, 4.568, 12.936], [-4.202, -0.067, 12.932], [-1.57, -0.905, 13.015], [-4.719, 2.73, 13.186], [-5.248, -3.016, 15.3], [-5.773, -0.31, 15.29], [-1.559, 3.33, 15.311], [-6.298, 2.437, 15.31], [-3.674, 1.504, 15.301], [-4.176, 4.238, 15.307], [-2.083, 6.062, 15.334], [-1.059, 0.617, 15.342], [-3.141, -1.225, 15.318], [-1.576, 7.571, 17.671], [-5.77, 3.928, 17.612], [-3.658, 5.764, 17.647], [-1.035, 4.852, 17.63], [-5.226, 1.214, 17.593], [-3.136, 3.041, 17.616], [-0.525, 2.123, 17.659], [-4.711, -1.52, 17.594], [-2.602, 0.305, 17.647], [-6.802, 0.917, 19.918], [-4.69, 2.731, 19.904], [-2.595, 4.544, 19.948], [-6.283, -1.808, 19.924], [-4.175, 0.001, 19.872], [-2.084, 1.83, 19.963], [-5.752, -4.537, 19.961], [-3.65, -2.731, 19.887], [-1.555, -0.906, 19.962]]}, "structure_relaxed_in_r2scan": {"lattice_angstrom": [[-1.573, 8.172, 0.0], [-6.291, -5.448, 0.0], [-2.162, -6.109, 36.407]], "species": ["Pt", "Pt", "Pt", "Pt", "Pt", "Pt", "Pt", "Pt", "Pt", "Pt", "Pt", "Pt", "Pt", "Pt", "Pt", "Pt", "Pt", "Pt", "Ga", "Ga", "Ga", "Ga", "Ga", "Pt", "N", "N", "N", "N", "N", "N", "N", "Al", "Al", "Al", "Al", "Al", "Al", "Al", "N", "N", "N", "N", "N", "N", "N", "Ga", "Ga", "Ga", "Ga", "Ga", "Ga", "Ga", "N", "N", "N", "N", "N", "N", "N", "Al", "Al", "Al", "Al", "Al", "Al", "Al", "N", "N", "N", "N", "N", "N", "N", "Ga", "Ga", "Ga", "Ga", "Ga", "Ga", "Ga", "N", "N", "N", "N", "N", "N", "N", "Al", "Al", "Al", "Al", "Al", "Al", "Al", "N", "N", "N", "N", "N", "N", "N", "Ga", "Ga", "Ga", "Ga", "Ga", "Ga", "Ga", "N", "N", "N", "N", "N", "N", "N", "Al", "Al", "Al", "Al", "Al", "Al", "Al", "N", "N", "N", "N", "N", "N", "N", "Ga", "Ga", "Ga", "Ga", "Ga", "Ga", "Ga", "Pt", "Pt", "Pt", "Pt", "Pt", "Pt", "Pt", "Pt", "Ga", "Pt", "Pt", "Pt", "Pt", "Pt", "Pt", "Pt", "Pt", "Pt", "Pt", "Pt", "Pt", "Pt", "Pt", "Pt", "Pt", "Pt", "Pt", "Pt", "Pt", "Pt", "Pt", "Pt", "Pt", "Pt", "Pt", "Pt"], "cartesian_positions_angstrom": [[-3.602, 5.834, -14.269], [-7.216, -0.561, -14.237], [-7.733, 2.202, -14.224], [-3.057, 3.057, -14.207], [-2.519, 0.386, -14.209], [-6.666, -3.284, -14.163], [-5.127, 1.293, -14.134], [-4.591, -1.443, -14.146], [-5.64, 3.988, -14.026], [-2.592, 4.624, -12.106], [-1.462, -0.852, -11.986], [-6.768, 0.891, -11.903], [-1.903, 1.866, -11.83], [-6.142, -1.752, -11.84], [-4.034, 0.169, -11.747], [-5.643, -4.556, -11.624], [-3.571, -2.577, -11.661], [-4.635, 2.838, -11.491], [-4.708, -1.111, -9.853], [-6.466, 2.024, -9.837], [-6.65, -3.313, -9.804], [-3.232, 1.683, -9.82], [-4.033, 4.62, -9.75], [-1.51, 4.43, -9.773], [-6.298, 1.848, -7.949], [-4.707, -0.938, -7.948], [-6.314, -3.625, -7.919], [-3.17, 1.775, -7.912], [-4.672, 4.544, -7.904], [-1.574, -0.916, -7.813], [-1.57, 4.534, -7.686], [-6.291, -0.001, -7.342], [-0.066, -0.016, -7.333], [-4.705, -2.755, -7.338], [-3.098, -0.057, -7.323], [-1.593, 2.728, -7.278], [-3.114, 5.51, -7.261], [-4.717, 2.736, -7.323], [-4.718, -2.728, -5.451], [-6.27, 0.011, -5.44], [-3.162, 0.001, -5.424], [-4.718, 2.726, -5.443], [0.017, 0.007, -5.43], [-1.58, 2.7, -5.4], [-3.148, 5.445, -5.371], [-6.286, -3.639, -4.754], [-1.564, 4.538, -4.766], [-4.718, -0.911, -4.758], [-6.288, 1.818, -4.757], [-1.571, -0.899, -4.768], [-3.157, 1.805, -4.749], [-4.717, 4.54, -4.753], [-6.291, -3.632, -2.798], [-1.573, 4.54, -2.798], [-4.718, -0.908, -2.798], [-6.291, 1.816, -2.798], [-1.573, -0.908, -2.798], [-3.145, 1.816, -2.798], [-4.718, 4.54, -2.798], [-4.718, -2.724, -2.226], [-6.291, 0.0, -2.226], [-3.145, 0.0, -2.226], [-4.718, 2.724, -2.226], [0.0, 0.0, -2.226], [-1.573, 2.724, -2.226], [-3.145, 5.448, -2.226], [-4.718, -2.724, -0.334], [-6.291, 0.0, -0.334], [-3.145, 0.0, -0.334], [-4.718, 2.724, -0.334], [0.0, 0.0, -0.334], [-1.573, 2.724, -0.334], [-3.145, 5.448, -0.334], [-6.291, -3.632, 0.334], [-1.573, 4.54, 0.334], [-4.718, -0.908, 0.334], [-6.291, 1.816, 0.334], [-1.573, -0.908, 0.334], [-3.145, 1.816, 0.334], [-4.718, 4.54, 0.334], [-6.291, -3.632, 2.3], [-1.573, 4.54, 2.3], [-4.718, -0.908, 2.3], [-6.291, 1.816, 2.3], [-1.573, -0.908, 2.3], [-3.145, 1.816, 2.3], [-4.718, 4.54, 2.3], [-4.718, -2.724, 2.872], [-6.291, 0.0, 2.872], [-3.145, 0.0, 2.872], [-4.718, 2.724, 2.872], [0.0, 0.0, 2.872], [-1.573, 2.724, 2.872], [-3.145, 5.448, 2.872], [-4.717, -2.725, 4.763], [-6.293, 0.003, 4.763], [-3.147, 0.005, 4.764], [-4.72, 2.724, 4.765], [0.002, -0.002, 4.765], [-1.577, 2.723, 4.764], [-3.151, 5.446, 4.764], [-6.293, -3.631, 5.422], [-1.575, 4.54, 5.422], [-4.72, -0.908, 5.422], [-6.288, 1.817, 5.436], [-1.575, -0.908, 5.422], [-3.151, 1.82, 5.436], [-4.722, 4.535, 5.436], [-6.294, -3.63, 7.378], [-4.724, -0.907, 7.377], [-1.576, 4.539, 7.378], [-1.577, -0.908, 7.379], [-6.287, 1.818, 7.404], [-4.725, 4.533, 7.403], [-3.155, 1.822, 7.404], [-0.005, 0.005, 7.952], [-3.145, 5.446, 7.953], [-3.154, -0.004, 7.954], [-4.727, -2.717, 7.959], [-6.297, -0.007, 7.961], [-1.571, 2.726, 7.96], [-4.723, 2.724, 8.01], [-0.01, 0.008, 9.838], [-3.144, 5.448, 9.839], [-3.156, -0.01, 9.841], [-4.735, -2.703, 9.849], [-6.308, -0.02, 9.85], [-1.56, 2.724, 9.851], [-4.725, 2.724, 9.953], [-4.725, 4.59, 10.549], [-6.34, 1.79, 10.548], [-3.113, 1.788, 10.547], [-1.578, -0.909, 10.525], [-6.284, -3.624, 10.572], [-4.737, -0.898, 10.592], [-1.583, 4.527, 10.584], [-6.28, -1.81, 12.922], [-3.625, -2.895, 12.923], [-6.732, 1.071, 12.928], [-2.26, 1.848, 12.927], [-5.883, -4.459, 12.944], [-2.517, 4.589, 12.943], [-4.212, -0.073, 12.948], [-1.57, -0.903, 13.0], [-4.726, 2.73, 13.225], [-5.241, -3.009, 15.309], [-5.78, -0.305, 15.284], [-1.567, 3.333, 15.306], [-6.308, 2.453, 15.309], [-3.692, 1.506, 15.303], [-4.167, 4.249, 15.321], [-2.086, 6.071, 15.326], [-1.07, 0.627, 15.332], [-3.147, -1.219, 15.311], [-1.572, 7.577, 17.637], [-5.766, 3.928, 17.608], [-3.658, 5.763, 17.647], [-1.043, 4.844, 17.626], [-5.232, 1.208, 17.59], [-3.133, 3.034, 17.617], [-0.521, 2.125, 17.657], [-4.714, -1.519, 17.609], [-2.606, 0.31, 17.621], [-6.79, 0.927, 19.884], [-4.683, 2.742, 19.887], [-2.579, 4.549, 19.955], [-6.27, -1.802, 19.93], [-4.159, 0.008, 19.869], [-2.069, 1.843, 19.945], [-5.745, -4.532, 19.932], [-3.642, -2.731, 19.893], [-1.547, -0.898, 19.941]]}}], "notes_on_the_results": {"notes": ["a negative interface energy may mean that the two crystals gain by reacting, or may come from where a free chemical potential was put in its range. The barrier is that of the arrangements found, and another search could give a different one", "the search could add or remove atoms at the chemical potentials given, as if from a reservoir, and the interface energy includes what that gained; had the two crystals been their only source, with pure elements left over or the alloy's proportions shifted, the same cells would give 0.82 J/m², or less if those elements reacted in turn"]}, "run_times": ["structure search with the learned potential PET-MAD, 8 runs (74 to 175 atoms): 402 to 858 s each on 16 vCPUs (AMD EPYC, Intel Xeon).", "r²SCAN relaxation in our DFT code, 4 runs (74 to 175 atoms): 110 to 741 s each on 16 vCPUs (AMD EPYC, Intel Xeon).", "r²SCAN single point in our DFT code (74 atoms): 296 s on 16 vCPUs (AMD EPYC).", "r²SCAN single point in our DFT code, 3 runs (172 to 175 atoms): 217 to 269 s each on 16 vCPUs (AMD EPYC)."]}